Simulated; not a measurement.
{"formula": "Ba2NdCu3O6", "space_group": "P4/mmm", "property": "vacancy", "of": {"defect": "O vacancy", "site": ["O", "4i", 0, 0.5, 0.1288], "charge": 0}, "method": {"name": "r²SCAN supercell, relaxed in a fixed cell", "program": "our DFT code", "known_error": "In 25 pure metals the vacancy's energy was 0.3 eV from the measured one on average and up to 1.1 eV off, and O's in twelve oxides 0.8 eV and up to 1.9; no alloy or metallic compound was checked, and of magnetic compounds only two oxides, whose O vacancies were 0.3 and 0.9 eV too high."}, "notes": ["It is in an antiferromagnetic supercell of 96 atoms that repeats every 11.0 Å.", "The 4f electrons of Nd are held in the core, so their moments are left out, and their number can't change beside a vacancy.", "In the compound the chemical potential of O is at most its element's, and wherever it is lower, the vacancy costs less by as much.", "An element's sites are numbered in the order in which the structure lists them.", "The remaining notes are on the crystal's structure and ground state.", "Nd is calculated as trivalent, with its 4f electrons held in the core, so their moment and levels are left out. Its PAW file is pslibrary's, regenerated with an added f projector that was set by agreement with VASP.", "Without a U, r²SCAN can turn an insulating oxide or halide with moments into a metal.", "r²SCAN can give a metal moments that are too large, or that the real one lacks, and can choose the wrong order."], "values": {"formation_energy_with_its_atom_put_in_its_element_eV": 2.86, "the_same_with_no_atom_moved_eV": 3.37, "element_as": "O₂ molecules", "change_of_net_moment_without_4f_moments_muB": 0.0}, "structure": {"cell": {"a": 3.889, "c": 11.931}, "sites": [["Ba", "2g", 0, 0, 0.3091], ["Nd", "1a", 0, 0, 0], ["Cu", "1d", 0.5, 0.5, 0.5], ["Cu", "2h", 0.5, 0.5, 0.1441], ["O", "2h", 0.5, 0.5, 0.3495], ["O", "4i", 0, 0.5, 0.1288]], "relaxed_in": "r²SCAN", "starting_structure": "a calculated one from the Materials Project"}, "ground_state": {"method": "r²SCAN", "program": "our DFT code", "energy_above_hull_meV_per_atom": 0, "magnetic_order_without_4f_moments": "antiferromagnetic"}, "notes_on_the_results": {"notes": ["Of the sites that DFT relaxed, the cheapest is O2.", "Relaxing moves the nearest atoms: 2 Cu by 0.05 Å inwards.", "A learned potential (PET-OMat) gave DFT its first guess, and found no other low minimum by pushing the atoms around this vacancy. A further site was relaxed only with that potential, which puts O1 higher, though it can misrank them."]}, "run_times": {"this_property": ["The learned potential PET-OMat, relaxations of a supercell with a vacancy (95 atoms, 2 defect positions): 49 s on 16 vCPUs (Intel Xeon).", "Our DFT code, r²SCAN relaxation in a fixed cell, 2 runs (3×3×3 k-mesh, spin-polarised): 3.1 min (96 atoms, 6 steps) and 3.5 min (95 atoms, 5 steps) on 16 vCPUs (AMD EPYC).", "Our DFT code, r²SCAN single point, 4 runs (spin-polarised): from 20 s (24 atoms, 108 k-points) to 5.4 min (95 atoms, 96 k-points) on 16 vCPUs (AMD EPYC), summing to 8.4 min.", "Together these used 4.2 vCPU-hours.", "Its runs, timed or not, include those on the perfect crystal, but not any shared ones behind its element's energy."]}}